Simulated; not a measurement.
{"formula": "CsNaC2", "space_group": "Pbcm", "property": "orbital make-up of the electronic states", "method": {"name": "r²SCAN, with Löwdin's projections of the states", "program": "our DFT code", "known_error": "In our tests on 61 crystals, our DFT code and VASP agreed within 0.05 eV on a centre and 1 point on a share nine times in ten, but another choice of orbitals often changes a share by 10 to 60% of itself, and typically moves a centre by 0.1 eV, or by 0.3 for an early metal's d and 0.7 for a metal's p."}, "notes": ["Our DFT code projects the states on free atoms' orbitals, made orthogonal by Löwdin's method, and our own script averages over energy, so counts and shares are approximate.", "A shell's centre is the mean energy of the middle 80% of its filled states, over all its element's atoms, and its marks are the means around their 10% and 90% points. Its count includes its share of the bonds, so a formally empty shell has one too.", "Energies are from the valence-band top, and states are counted down to −17 eV. A shell may have gaps between its marks, so its centre is a mean and needn't be a level. Weight in a distant band can pull a mark far out, and the centre too.", "The shares of the highest filled and the lowest empty state are means over any states that are degenerate with them. Those within 0.3 eV can differ, since a flatter band nearby can outweigh that state.", "The empty d shell of Cs isn't projected on, so the other atoms' shares take in part of that weight.", "These states are calculated without spin–orbit coupling, which would split Cs 5p.", "The remaining notes are on the crystal's structure and ground state.", "The gap in r²SCAN is typically 20 to 30% too narrow, by our tests."], "caution": "Some of these results are doubtful; see the notes after them.", "values": {"filled_shells": {"Cs 5p": {"electrons_per_atom": 5.9, "centre_eV": -7.9, "lower_mark_eV": -8.2, "upper_mark_eV": -7.6}, "C 2p": {"electrons_per_atom": 3.3, "centre_eV": -1.23, "lower_mark_eV": -6.4, "upper_mark_eV": -0.1}}, "shares_within_0.3_eV_of_the_valence_band_top_percent": {"C 2p": 71, "the rest": 29}, "shares_within_0.3_eV_of_the_conduction_band_bottom_percent": {"C 2p": 32, "the rest": 68}, "shares_of_the_highest_filled_state_percent": {"C 2p": 69, "the rest": 31}, "shares_of_the_lowest_empty_state_percent": {"C 2p": 34, "the rest": 66}}, "structure": {"cell": {"a": 8.304, "b": 6.912, "c": 6.521}, "sites": [["Cs", "4d", 0.1562, 0.0417, 0.25], ["Na", "4c", 0.5398, 0.25, 0], ["C", "4d", 0.2483, 0.562, 0.25], ["C", "4d", 0.373, 0.459, 0.25]], "relaxed_in": "r²SCAN", "starting_structure": "a calculated one from the Materials Project"}, "ground_state": {"method": "r²SCAN", "program": "our DFT code", "energy_above_hull_meV_per_atom": 167, "magnetic_order": "none"}, "notes_on_the_results": {"notes": ["The highest energy at which Cs 5p holds most of the states is −7.56 eV, and the next band begins 4.10 eV above that.", "The rest of the states lies in shells that aren't named, such as most elements' outer s, or in no orbital, as between the atoms. At the conduction-band bottom it is so large that the named shells are a poor description. Most metals' empty p shells aren't projected on, so their neighbours' counts and shares take in part of that weight."]}, "run_times": {"this_property": ["Our DFT code, r²SCAN single point with density of states (16 atoms, 48 k-points, 504-point k-mesh for the density of states): 21 s on 16 vCPUs (AMD EPYC)."]}}